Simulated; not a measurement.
{"formula": "Ca3La2Sb3O14", "space_group": "C2/m", "property": "magnetic ground state among collinear orders", "method": {"name": "r²SCAN", "program": "dft", "known_error": "On oxides and halides that come out as metals without a U in our tests, it told rightly whether a magnet has a net moment or is an antiferromagnet in 25 of 44, and gave moments to 32 of 38 that have no magnetic order. Its competing phases and elements may have used one too. Put on one zero, their energies agreed within 0.13 meV per atom in nine of ten, but about one magnetic run in fifty ended in another state."}, "notes": ["The moments are spins alone, and a site's is that within a sphere whose radius is about 0.4 of its atom's shortest bond.", "A label such as O1 counts that element's sites, in the structure's order.", "The values with spin–orbit coupling rest on a further run, with no atom moved and the spins started along c. All the others leave it out.", "Without a U, r²SCAN can turn an insulating oxide or halide with moments into a metal.", "r²SCAN can give a metal moments that are too large, or that the real one lacks, and can choose the wrong order."], "caution": "Some of these results are doubtful; see the notes after them.", "structure": {"cell": {"a": 12.985, "b": 7.565, "c": 7.495, "beta": 125.04}, "sites": [["Ca", "2a", 0, 0, 0], ["Ca", "2b", 0, 0.5, 0], ["Ca", "2c", 0, 0, 0.5], ["La", "4f", 0.25, 0.25, 0.5], ["Sb", "2d", 0, 0.5, 0.5], ["Sb", "4e", 0.25, 0.25, 0], ["O", "4i", 0.1225, 0, 0.3785], ["O", "4i", 0.1917, 0, 0.906], ["O", "4i", 0.4078, 0, 0.634], ["O", "8j", 0.1151, 0.3006, 0.6838], ["O", "8j", 0.1355, 0.2628, 0.0874]], "relaxed_in": "r²SCAN", "starting_structure": "a calculated one from the Materials Project"}, "values": {"magnetic_order": "ferromagnetic", "kind_of_order_is_decided_in_this_method": false, "net_moment_μB_per_formula_unit": 1.0, "magnetisation_T": 0.039, "site_moments_μB": {"O1": 0.2, "O2": 0.11, "O5": 0.07}, "spin_polarisation_at_fermi_level_percent": -96, "whole_band_gap_of_the_insulating_spin_eV": 3.54, "with_spin_orbit": {"sizes_of_spin_moments_μB": {"O": {"from": 0.0, "to": 0.2}}, "net_spin_moment_μB_per_formula_unit": 0.99}, "without_it_on_the_same_k_points": {"sizes_of_spin_moments_μB": {"O": {"from": 0.0, "to": 0.2}}, "net_spin_moment_μB_per_formula_unit": 1.0}, "list_of_orders": [{"order": "parallel spins", "energy_meV_per_magnetic_atom": 0}, {"order": "spins opposed in all of the O1–O1 pairs at 4.48 Å and 1/3 at 4.65 Å", "energy_meV_per_magnetic_atom": 1.3}, {"order": "spins opposed in half of the O1–O1 pairs at 4.48 Å and 1/6 at 4.65 Å", "energy_meV_per_magnetic_atom": 1.8}, {"order": "spins opposed in all of the O1–O1 pairs at 4.48 Å and none at 4.65 Å", "energy_meV_per_magnetic_atom": 7.4}]}, "ground_state": {"method": "r²SCAN", "program": "dft", "energy_above_hull_meV_per_atom": 47}, "notes_on_the_results": {"notes": ["By their coarse meshes of k-points, the list's energies can be several meV off.", "The polarisation is averaged over about 0.1 eV, and is negative since it favours the minority spin.", "The magnetic order is undecided, since the lowest states are too close to rank with confidence. One of them has opposed spins and no net moment, and the values are for another.", "This is the lowest state found from 14 collinear starts. The list's distances and energies, per magnetic atom, are from rougher runs with fewer k-points, on the structure relaxed from parallel spins. With the full k-points, and relaxed only where that promised a gain, the best other state lies 0.6 meV per magnetic atom higher. The list leaves out further states, from +7.4 up. The atoms that count as magnetic here are 2/7 of the O.", "The ground state's Fermi level lies about 0.3 eV below a gap of about 3.1 eV, with 1 hole between them for every 22 atoms. A functional without exact exchange, or a high symmetry, can spread out a carrier that the real crystal traps. It is a half-metal, with its gap in the majority spin."]}}